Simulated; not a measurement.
{"formula": "Sn6P2TeSe3", "space_group": "C2/m", "property": "Bader charges", "method": {"name": "r²SCAN+rVV10, with Bader's analysis of the density", "program": "our DFT code", "known_error": "In our tests on over 100 crystals, our DFT code's and VASP's mean charges of an element differed by 0.01 e in the median, and by about 0.3 e at most, in perchlorates, where our DFT code's match a calculation with all the electrons."}, "notes": ["A Bader charge is not an oxidation state: in a salt it's usually smaller, and in an alloy it also counts how the atoms share the space.", "Our own script averages the atoms' charges, and gives any maximum of the density on a bond between two like atoms of a non-metal or metalloid to those atoms.", "Electrons between the atoms, as in an electride, count as an atom's unless the density has a maximum there.", "The values leave out spin–orbit coupling."], "values": {"mean_charges_e": {"Sn": 0.86, "P": -0.99, "Te": -0.63, "Se": -0.85}, "mean_basin_volumes_Å3": {"Sn": 22.4, "P": 25.5, "Te": 33.4, "Se": 29.0}}, "structure": {"cell": {"a": 18.217, "b": 4.131, "c": 8.362, "beta": 103.44}, "sites": [["Sn", "4i", 0.1752, 0, 0.1044], ["Sn", "4i", 0.1754, 0, 0.5717], ["Sn", "4i", 0.4903, 0, 0.7315], ["P", "4i", 0.3318, 0, 0.6642], ["Te", "2a", 0, 0, 0], ["Se", "2c", 0, 0, 0.5], ["Se", "4i", 0.335, 0, 0.167]], "relaxed_in": "r²SCAN+rVV10", "starting_structure": "a calculated one from the Alexandria database"}, "ground_state": {"method": "r²SCAN+rVV10", "program": "our DFT code", "energy_above_hull_meV_per_atom": 83, "magnetic_order": "none"}, "run_times": {"this_property": ["Our DFT code, r²SCAN+rVV10 single point with Bader charges (12 atoms, 288 k-points): 26 s on 16 vCPUs (Intel Xeon)."]}}